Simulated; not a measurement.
{"formula": "Cu2ZnSnS4", "space_group": "Pmn2_1", "property": "surface energy and band edges", "of": {"face": "(0 1 0)", "termination": "2 S, with 2 Cu at 0.09 Å beneath it as cut"}, "method": {"name": "r²SCAN on a slab, with HSE06 for the band edges that are marked so", "program": "dft", "known_error": "In our tests on ten faces, ionisation energies were on average 0.4 eV off in HSE06 and 0.8 in r²SCAN, and up to 1.1 and 1.7 too low (MgO), and seven faces' affinities 0.3 and 0.4 eV off on average, and up to 0.9 and 1.2; the surface energy is untested."}, "notes": ["The cut breaks 8.3 Cu–S (2.31 Å) bonds per nm², for the two new faces together.", "The slab is bare and stoichiometric. A learned potential (PET-OMat) chose its cut and starting positions, from which r²SCAN relaxed it, with its middle held. A reconstruction may have been missed.", "The values leave out spin–orbit coupling.", "The remaining notes are on the crystal's structure and ground state.", "A real form can lie above another if it is made at high pressure or temperature. DFT can also misrank two forms, as r²SCAN puts rutile above anatase, and hcp Co above bcc.", "r²SCAN puts Cu's and Ag's filled d levels too high, so such a compound's gap is typically 0.6 to 1.1 eV too narrow, and can close."], "caution": "The crystal's structure or ground state is in some doubt; see the notes after the results.", "structure": {"cell": {"a": 7.607, "b": 6.615, "c": 6.304}, "sites": [["Cu", "4b", 0.2508, 0.1683, 0], ["Zn", "2a", 0, 0.3341, 0.4953], ["Sn", "2a", 0, 0.664, 0.9957], ["S", "2a", 0, 0.3177, 0.867], ["S", "2a", 0, 0.671, 0.383], ["S", "4b", 0.2432, 0.1554, 0.3628]], "relaxed_in": "r²SCAN", "starting_structure": "a calculated one from the Materials Project", "slab": {"atoms": 48, "thickness_A": 19.8, "surface_cell": {"a": 6.3, "b": 7.61, "gamma": 90.0}}}, "values": {"surface_energy_J_per_m2": 0.25, "ionisation_energy_eV": 5.08, "electron_affinity_eV": 4.69, "ionisation_energy_hse06_eV": 5.69, "electron_affinity_hse06_eV": 4.46, "gap_at_face_eV": 0.39, "tensile_surface_stress_averaged_over_directions_N_per_m": -0.1, "outer_atoms_move_out_from_slab_middle_A": {"S": 0.06}}, "measured": ["Measured on Cu2ZnSnS4 (I-4): ionisation energy 5.28 eV (single crystal, XPS)."], "ground_state": {"method": "r²SCAN", "program": "dft", "energy_above_hull_meV_per_atom": 10, "magnetic_order": "none"}, "notes_on_the_results": {"notes": ["The remaining notes are on the crystal's structure and ground state.", "Another structure of this formula, a measured one (COD 4328658) in space group I-4, lies 8 meV per atom below the crystal."]}, "run_times": {"this_property": ["The learned potential PET-OMat, first guess at the structure, which DFT may not use (16 atoms): 10 s on 4 vCPUs (Intel Xeon).", "The learned potential PET-OMat, screening and relaxations of candidate slabs, 3 runs (at most 128 atoms): from 63 s (1 face) to 4.2 min (13 faces) on 16 vCPUs, summing to 6.5 min.", "r²SCAN relaxation in a fixed cell, 7 runs (cell with vacuum): from 16 s (32 atoms, 12 k-points, 4 steps) to 3.5 min (96 atoms, 18 k-points, 5 steps) on 16 vCPUs (AMD EPYC), summing to 11 min.", "r²SCAN single point, 9 runs: from 19 s (48 atoms, 6 k-points, cell with vacuum) to 4.9 min (96 atoms, 36 k-points, cell with vacuum) on 16 vCPUs (AMD EPYC), summing to 12 min.", "r²SCAN single point, 3 runs: from 33 s (16 atoms, 105 k-points) to 43 s (32 atoms, 9 k-points, cell with vacuum) on 4 vCPUs (AMD EPYC), summing to 1.9 min.", "r²SCAN single point with band energies, 2 runs (cell with vacuum): 73 s (48 atoms, 20 k-points, bands at 16 k-points) and 2.2 min (80 atoms, 15 k-points, bands at 14 k-points) on 16 vCPUs (AMD EPYC).", "r²SCAN single point with band energies, 2 runs (16 atoms, bands at 1 k-point): 23 s (54 k-points) and 23 s (64 k-points) on 4 vCPUs (AMD EPYC).", "HSE06 single point (16 atoms, 54 k-points): 37 s on 16 vCPUs (AMD EPYC).", "HSE06 single point, 2 runs (cell with vacuum): 7.1 min (32 atoms, 9 k-points) and 99 min (48 atoms, 6 k-points) on 16 vCPUs (AMD EPYC).", "HSE06 single point (64 atoms, 8 k-points, cell with vacuum): 47 min on 32 vCPUs (AMD EPYC).", "Together these used 63 vCPU-hours.", "These runs were for 3 cuts of its faces together."]}}